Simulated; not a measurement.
{"formula": "Cu3Ga3Te4Se2", "space_group": "C2", "property": "point defect", "of": {"defect": "Co on Cu's site", "site": ["Cu", "4c", 0.1253, 0.5145, 0.3844]}, "method": {"name": "DD-RSH-CAM supercell at one k-point, with the atoms held where r²SCAN+rVV10 left them after a search in PBEsol, and corrected for its size", "program": "VASP 6.6.1, with our DFT code for the band gap and the permittivities, and pydefect 0.10.1 for the correction", "known_error": "Only four levels of V to Ni in semiconductors were checked, which were 0.5 eV from measured ones on average and up to 1.2."}, "notes": ["Charges from +4 to −2 were calculated, in a supercell of 96 atoms whose images lie 11.7 Å apart. There, at one mean-value k-point, away from Γ, VASP relaxed 39 defect structures with PBEsol, and then, with r²SCAN+rVV10, the best at each charge that the defect held. A relaxation stops, often at its first step in the second functional, once it is predicted to gain under 4 meV more in the first or 8 meV in the second, and that gain is counted. One that runs out of steps may have up to 50 meV left. The size correction (after Kumagai and Oba) uses a static permittivity of 12.6 to 13.5 by axis. Of three sites it is on the one that is lowest at a charge of +2, by 0.04 and 0.07 eV in PBEsol. Its other charges were started only there, and on another site its levels may differ.", "Where Co has a partly filled d or f shell, its levels are less sure, since its structures and spins come from semilocal functionals, and a hybrid too can misplace such a shell.", "Only the nearest neighbours are listed, so longer bonds may be left out.", "The remaining notes are on the crystal's structure and ground state.", "r²SCAN+rVV10 puts Cu's and Ag's filled d levels too high, so such a compound's gap is typically 0.6 to 1.1 eV too narrow, and can close.", "With spin–orbit coupling a gap in r²SCAN+rVV10 is usually too narrow, so it needn't be nearer the real one than the gap without."], "caution": "The crystal's structure or ground state is in some doubt; see the notes after the results.", "structure": {"cell": {"a": 35.382, "b": 5.875, "c": 5.86, "beta": 99.27}, "sites": [["Cu", "4c", 0.0363, 0, 0.2854], ["Cu", "4c", 0.1253, 0.5145, 0.3844], ["Cu", "4c", 0.2057, 0.5201, 0.9399], ["Ga", "4c", 0.0385, 0.498, 0.7887], ["Ga", "4c", 0.1246, 0.9961, 0.865], ["Ga", "4c", 0.2066, 0.9907, 0.4686], ["Te", "4c", 0.0812, 0.2501, 0.5629], ["Te", "4c", 0.0811, 0.7529, 0.0913], ["Te", "4c", 0.1663, 0.2633, 0.1652], ["Te", "4c", 0.2499, 0.2538, 0.7637], ["Se", "2a", 0, 0.2501, 0], ["Se", "2b", 0, 0.7478, 0.5], ["Se", "4c", 0.1649, 0.7494, 0.6637]], "relaxed_in": "r²SCAN+rVV10", "starting_structure": "a calculated one from the Materials Project"}, "values": {"host_band_gap_eV": 1.67, "stable_charges": [1, 0], "transition_levels": [{"charges": "+1/0", "above_valence_band_eV": 1.56, "below_conduction_band_eV": 0.11}]}, "ground_state": {"method": "r²SCAN+rVV10", "program": "our DFT code", "energy_above_hull_meV_per_atom": 17, "magnetic_order": "none"}, "notes_on_the_results": {"notes": ["VASP then ran DD-RSH-CAM on six of the defect's structures and on the perfect cell, with the atoms held. Those are the states that were stable in r²SCAN or might become so, with any other spin that lay lowest in PBEsol but that neither of the two could hold, and the hybrid hasn't tested any other charge. The valence-band top is the perfect cell's highest level, moved by r²SCAN's step from its k-point to the true top, and the gap of 1.7 eV is DD-RSH-CAM's by our DFT code. These values leave out spin–orbit coupling, which narrows the ground state's gap by 0.13 eV. DD-RSH-CAM's share of exact exchange falls from 100% at short range to 9% at long range, which is the inverse of the crystal's electronic permittivity, and is half way between at 0.4 Å. In our tests DD-RSH-CAM gives Cu₂O its measured gap, but makes those of CuCl, CuBr and CuI 0.5 to 0.8 eV too wide.", "As the Fermi level rises through the gap, the defect's charge goes from +1 to 0. (+1/0) lies 1.56 eV above the valence-band top and 0.11 eV below the conduction-band bottom. No negative state was found to be stable in the gap.", "Counting from the valence-band top, the study from r²SCAN+rVV10's energies, in HSE06's gap of 1.3 eV, has (+1/0) at 0.44 eV. That puts (+1/0) 0.87 eV below HSE06's conduction-band bottom.", "At a charge of +1, with three unpaired electrons and 97% of the atoms' spin on one Co, it has 1 Se at 2.40 Å and 3 Te at 2.57 Å, where Cu had 1 Se at 2.41 Å and 3 Te at 2.55 Å. At a charge of 0, with two unpaired electrons and 96% of the atoms' spin on one Co, it has 1 Se at 2.38 Å and 3 Te at 2.57 Å, where Cu had 1 Se at 2.41 Å and 3 Te at 2.55 Å.", "In DD-RSH-CAM some of the charge is in a band at a charge of +4, +2 and −1, so those are left out.", "The remaining notes are on the crystal's structure and ground state.", "The ground state's band edges weren't searched for again with spin–orbit coupling, so its gap with that may be too wide."]}, "run_times": {"this_property": ["Our DFT code, r²SCAN DFPT permittivity and Born charges with their ground state (24 atoms, 80 k-points, further k-points of its own for the field's response): 5.4 min on 16 vCPUs (AMD EPYC).", "Our DFT code, RPA@r²SCAN dielectric matrix at one q-point with its ground state (24 atoms, 4 k-points, 2,507 empty bands, 100 eV screening cutoff): 5.2 min on 16 vCPUs (Intel Xeon).", "Our DFT code, DD-RSH-CAM single point (24 atoms, 25 k-points): 5.4 min on 32 vCPUs (Intel Xeon).", "Our DFT code, DD-RSH-CAM's screened stand-in single point with band energies (24 atoms, 25 k-points, bands at 1 k-point): 6.2 min on 32 vCPUs (Intel Xeon).", "Our DFT code, r²SCAN single point (24 atoms, 20 k-points): 29 s on 4 vCPUs (AMD EPYC 9R45).", "Our DFT code, r²SCAN single point (24 atoms, 80 k-points): 26 s on 16 vCPUs (AMD EPYC).", "Our DFT code, r²SCAN single point with band energies, 3 runs (24 atoms): from 54 s (35 k-points, bands at 4 k-points) to 5.1 min (42 k-points, bands at 62 k-points) on 4 vCPUs (Intel Xeon), summing to 7.1 min.", "Our DFT code, HSE06 single point with band energies (24 atoms, 25 k-points, bands at 1 k-point): 7.7 min on 32 vCPUs (Intel Xeon).", "Our DFT code, r²SCAN DFPT Γ-point phonons, permittivity and Born charges with their ground state (24 atoms, 80 k-points, further k-points of its own for the field's response): 12 min on 16 vCPUs (AMD EPYC).", "pydefect, finite-size charge corrections, 44 runs: 2 to 4 s each on 4 vCPUs (Intel Xeon), summing to 98 s.", "Its runs, timed or not, include those on the perfect crystal, and the semilocal search for the defect's structures."]}}